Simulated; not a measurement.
{"formula": "LaRhBi2", "space_group": "P4/nmm", "property": "magnetic moments under pressure", "method": {"name": "r²SCAN+rVV10, from cells of slightly less and more volume with the shape and atoms relaxed, at 0 K", "program": "dft", "known_error": "In our tests of r²SCAN on three strongly magnetic metals, the net moment's fall with pressure was within 12% of the measured one in two of them, but three times too small in YFe₂, and in 29 crystals whose d ln m/d ln V was 1 or more, another meta-GGA found no magnetic order in half, and typically differed by a factor of two in the rest."}, "notes": ["The values leave out spin–orbit coupling.", "The remaining notes are on the crystal's structure and ground state.", "The magnetic orders were compared without spin–orbit coupling, which is strong on Rh, and can change which is lowest."], "caution": "The crystal's structure or ground state is in some doubt; see the notes after the results.", "values": {"log_moment_slope_with_log_volume": 1.47, "hydrostatic_bulk_modulus_GPa": 68.9}, "structure": {"origin_choice": 2, "cell": {"a": 4.6, "c": 10.019}, "sites": [["La", "2c", 0.25, 0.25, 0.2356], ["Rh", "2a", 0.75, 0.25, 0], ["Bi", "2b", 0.75, 0.25, 0.5], ["Bi", "2c", 0.25, 0.25, 0.8499]], "relaxed_in": "r²SCAN+rVV10", "starting_structure": "a calculated one from the Alexandria database"}, "ground_state": {"method": "r²SCAN+rVV10", "program": "dft", "energy_above_hull_meV_per_atom": 21, "magnetic_order": "ferromagnetic", "kind_of_order_is_decided_in_this_method": false}, "notes_on_the_results": {"notes": ["With 2% less and more volume (steps of 0.02 in ln V), and the shape and atoms relaxed, in the same magnetic order, the pressure changes by +1.44 and −1.32 GPa, which is a bulk modulus of 68.9 GPa. Each 1% of volume changes a by 0.28% and c by 0.45%.", "The integral of the spin density's size, which is 0.14 μB per atom, changes by −3.02% when squeezed and by +2.87% when stretched, so d ln m/d ln V is 1.47. The net moment changes by −0.020 and +0.019 μB per formula unit.", "The remaining notes are on the crystal's structure and ground state.", "The magnetic order is undecided, since the lowest states are too close to rank with confidence. DFT often gives a metal weak moments that the real one lacks, so this one's may not be real."]}, "run_times": {"this_property": ["r²SCAN+rVV10 relaxation in a fixed cell, 5 runs (8 atoms, 432 k-points, spin-polarised): from 9 s (1 step) to 49 s (4 steps) on 16 vCPUs, summing to 1.9 min."]}}